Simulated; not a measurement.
{"formula": "ZrSe2", "space_group": "I4/m", "property": "effective masses", "method": {"name": "r²SCAN+rVV10 without spin–orbit coupling or phonons, as the bare bands' conductivity masses, averaged over each edge's carriers at 300 K", "program": "The DFT code and BoltzTraP2 26.3.1", "known_error": "In our tests against HSE06 with spin–orbit coupling, r²SCAN's mean masses were 8% off for the electrons of 12 semiconductors and 13% off for the holes of nine, which were mostly too light."}, "notes": ["A carrier's mass is the harmonic mean over directions.", "The distance to the next band is the least at one k-point, among the states within 0.1 eV of the edge.", "Coordinates of k are in the reciprocal axes of the conventional cell."], "caution": "The crystal's structure or ground state is in some doubt; see the notes after the results.", "structure": {"cell": {"a": 13.777, "c": 3.814}, "sites": [["Zr", "8h", 0.1627, 0.3302, 0], ["Se", "8h", 0.0374, 0.6661, 0], ["Se", "8h", 0.3067, 0.6456, 0]], "relaxed_in": "r²SCAN+rVV10", "starting_structure": "a calculated one from the Open Quantum Materials Database"}, "values": {"electron_mass_mₑ": 0.71, "electron_masses_by_direction_mₑ": {"in the ab plane": 4.7, "along c": 0.26}, "electron_density_of_states_mass_mₑ": 2.7, "effective_density_of_conduction_states_at_300_K_per_cm3": 1.1e+20, "conduction_bottom_at": "zone-boundary point k = (1, 0, 0)", "distance_to_the_next_conduction_band_eV": 0.0, "hole_mass_mₑ": 0.53, "hole_masses_by_direction_mₑ": {"in the ab plane": 0.61, "along c": 0.43}, "hole_density_of_states_mass_mₑ": 1.3, "effective_density_of_valence_states_at_300_K_per_cm3": 3.6e+19, "valence_top_at": "Γ", "distance_to_the_next_valence_band_eV": 0.0}, "ground_state": {"method": "r²SCAN+rVV10", "program": "dft", "energy_above_hull_meV_per_atom": 92, "magnetic_order": "none"}, "notes_on_the_results": {"notes": ["The remaining notes are on the crystal's structure and ground state.", "The crystal lies 92 meV per atom above another structure of this formula, one from the Materials Project in space group P-3m1.", "At its size, the gap in r²SCAN+rVV10 is typically 20 to 40% too narrow, by our tests, and can be under half the real one."]}, "run_times": {"this_property": ["r²SCAN+rVV10 single point with band energies, 6 runs (12 atoms, 81 k-points): from 6 s (bands at 24 k-points) to 23 s (bands at 257 k-points) on 16 vCPUs (AMD EPYC), summing to 1.8 min.", "r²SCAN+rVV10 single point with band energies (12 atoms, 81 k-points, bands at 1 k-point): 11 s on 4 vCPUs (AMD EPYC).", "BoltzTraP2, band interpolation and Boltzmann transport (12 atoms, 8 bands, 663 irreducible k-points): 12 s on 4 vCPUs (Intel Xeon).", "Together these used 30 vCPU-minutes."]}}